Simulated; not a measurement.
{"formula": "Ca2ZrS4", "space_group": "Pbam", "property": "dielectric response", "method": {"name": "r²SCAN perturbation theory, at 0 K", "program": "dft"}, "notes": ["The indices and the reflectance, at normal incidence, hold well below the gap and above the vibrations, and the polarisability is by Clausius and Mossotti's relation. A single permittivity is a mean over directions, and the single index and the reflectance follow from the mean electronic permittivity. The principal indices are listed lowest first, and the birefringence is their spread.", "Tensors have x along a and y in the plane of a and b, and a Born tensor is that of the atom at its site's listed position, with a row for each direction of the field. An element's sites are numbered in the structure's order.", "The listed frequencies are harmonic, at Γ and transverse, with each degenerate set given once. Stability away from Γ wasn't calculated.", "The remaining notes are on the crystal's structure and ground state.", "The gap in r²SCAN is typically 20 to 30% too narrow, by our tests."], "structure": {"cell": {"a": 6.999, "b": 11.764, "c": 3.888}, "sites": [["Ca", "4g", 0.0943, 0.3169, 0], ["Zr", "2b", 0, 0, 0.5], ["S", "4g", 0.238, 0.0453, 0], ["S", "4h", 0.1213, 0.7965, 0.5]], "relaxed_in": "r²SCAN", "starting_structure": "a calculated one from the Alexandria database"}, "values": {"static_permittivity": 36.6, "electronic_permittivity": 6.01, "ionic_permittivity": 30.6, "refractive_index": 2.45, "principal_refractive_indices": [2.352, 2.425, 2.573], "birefringence": 0.22, "reflectance_below_the_gap": 0.177, "electronic_polarisability_Å3_per_formula_unit": 23.9, "static_permittivity_tensor": [[14.0, 0, 0], [0, 16.8, 0], [0, 0, 79.0]], "electronic_permittivity_tensor": [[5.53, 0, 0], [0, 5.88, 0], [0, 0, 6.62]], "born_charges_e": [{"site": "Ca", "mean": 2.48, "tensor": [[2.87, 0.3, 0], [0.64, 2.41, 0], [0, 0, 2.17]]}, {"site": "Zr", "mean": 5.31, "tensor": [[3.59, -0.52, 0], [-0.47, 5.08, 0], [0, 0, 7.27]]}, {"site": "S1", "mean": -2.69, "tensor": [[-2.58, -0.34, 0], [-0.4, -1.91, 0], [0, 0, -3.58]]}, {"site": "S2", "mean": -2.45, "tensor": [[-2.09, 0.34, 0], [0.42, -3.03, 0], [0, 0, -2.22]]}], "infrared_active_frequencies_cm-1": [52, 76, 94, 107, 127, 147, 163, 180, 218, 238, 243, 256, 257, 271, 275, 309, 340], "permittivity_that_each_adds": [19.6, 0.12, 0.42, 0.01, 0.69, 0.41, 4.06, 1.67, 0.09, 0.45, 1.91, 0.01, 0.34, 0.49, 0.16, 0.2, 0.0], "other_optical_frequencies_cm-1": [40, 85, 93, 120, 144, 145, 175, 175, 178, 188, 218, 220, 226, 231, 237, 258, 271, 274, 280, 306, 333, 339], "highest_polar_longitudinal_frequency_cm-1": 368}, "ground_state": {"method": "r²SCAN", "program": "dft", "energy_above_hull_meV_per_atom": 23, "magnetic_order": "none"}, "notes_on_the_results": {"notes": ["Of the 30.6 that the ions add to the mean permittivity, 19.6 comes from the vibration at 52 cm⁻¹ (kinetic energy 66% Zr, 19% Ca and 15% S) and 4.06 from that at 163 cm⁻¹ (78% S and 18% Ca). The polar vibrations' mean frequency, weighted by what each adds and taken over inverse squares, is 64 cm⁻¹.", "The lowest optical vibration's kinetic energy is 94% Zr, and the highest one's 66% S and 32% Zr.", "The structure's symmetry forbids piezoelectricity.", "The remaining notes are on the crystal's structure and ground state.", "Another structure of this formula, one from our own calculations in space group Cmmm, lies 21 meV per atom below the crystal."], "on_the_method": {"known_error": "In our tests against measurements, in r²SCAN, electronic permittivities over 5, in transition metals' compounds, were typically 16% too high (12 crystals), and static ones from 20 to 40 were 16% off (20, mostly measured at room temperature)."}}, "run_times": {"this_property": ["r²SCAN DFPT Γ-point phonons, permittivity and Born charges with their ground state (14 atoms, 48 k-points, further k-points of its own for the field's response): 91 s on 16 vCPUs (Intel Xeon).", "r²SCAN DFPT Γ-point phonons with their ground state (14 atoms, 180 k-points): 92 s on 16 vCPUs (Intel Xeon).", "Together these used 49 vCPU-minutes."]}}